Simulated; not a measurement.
{"formula": "Sc2Mn17C2", "space_group": "C2/m", "property": "plasma frequency and Fermi velocity", "method": {"name": "r²SCAN", "program": "The DFT code and BoltzTraP2 26.3.1", "known_error": "In our tests on 28 metals, its plasma frequencies missed the measured ones by 13% in the median and were mostly too high, most of all in the magnets Fe and FeSn, at 1.7 and 2.6 times the measured."}, "notes": ["BoltzTraP2 interpolated the bands from 1581 irreducible k-points. The sums over the Fermi surface are at 300 K, without spin–orbit coupling. The plasma frequency is Drude's, unscreened. All electrons are taken to have one mean free path λ, which isn't calculated. Correlations that make electrons heavier are left out.", "These are the figures of the magnetic order that is given, and can change much with that order.", "The remaining notes are on the crystal's structure and ground state.", "r²SCAN can give a metal moments that are too large, or that the real one lacks, and can choose the wrong order.", "r²SCAN's large moments on Mn made several metals' volumes over 5% too large in our tests."], "caution": "The crystal's structure or ground state is in some doubt; see the notes after the results.", "values": {"plasma_frequency_eV": 1.3, "rms_fermi_velocity_1e5_m_per_s": 1.19, "resistivity_times_mean_free_path_1e-16_ohm_m2": 38.6, "lowest_plasma_frequency_eV": 1.16, "highest_plasma_frequency_eV": 1.52, "resistivity_times_mean_free_path_along_best_axis_1e-16_ohm_m2": 31.4, "resistivity_times_mean_free_path_along_worst_axis_1e-16_ohm_m2": 45.7, "spin_polarisation_of_current_percent": -6}, "structure": {"cell": {"a": 10.144, "b": 8.686, "c": 6.757, "beta": 100.19}, "sites": [["Sc", "4i", 0.3257, 0, 0.1523], ["Mn", "2a", 0, 0, 0], ["Mn", "4f", 0.25, 0.25, 0.5], ["Mn", "4h", 0, 0.2913, 0.5], ["Mn", "4i", 0.106, 0, 0.416], ["Mn", "4i", 0.3644, 0, 0.6565], ["Mn", "8j", 0.1029, 0.2494, 0.1576], ["Mn", "8j", 0.1401, 0.1423, 0.7861], ["C", "4e", 0.25, 0.25, 0]], "relaxed_in": "r²SCAN", "starting_structure": "a calculated one from the Alexandria database"}, "ground_state": {"method": "r²SCAN", "program": "dft", "energy_above_hull_meV_per_atom": 77, "magnetic_order": "ferrimagnetic"}, "notes_on_the_results": {"notes": ["The plasma frequency is 1.52 eV at 12° from the normal to the ab plane, 1.17 along b and 1.16 at 12° from a, with a root mean square of 1.30.", "The resistivity times λ is 31.4 × 10⁻¹⁶ Ω m² at 10° from the normal to the ab plane, 41.8 along b and 45.7 at 10° from a, with a harmonic mean of 38.6.", "The mean plasma frequency is 0.89 eV for the majority spin and 0.94 eV for the minority spin, which add in squares. In these sums the two spins have 0.38 and 0.25 states per eV and atom, with root-mean-square velocities of 1.06 and 1.37 × 10⁵ m/s. With one relaxation time, the current's spin polarisation is 6%, in favour of the minority spin.", "The remaining notes are on the crystal's structure and ground state.", "A non-collinear magnetic order, of which none was calculated, is likely to be lower.", "In its magnetic order, a distortion shifts atoms by up to 0.08 Å, which is averaged out in the structure that is given."]}, "run_times": {"this_property": ["r²SCAN single point with band energies, 16 runs (21 atoms, 360 k-points, spin-polarised): from 2.4 min (bands at 264 k-points) to 5.8 min (bands at 263 k-points) on 16 vCPUs, summing to 67 min.", "BoltzTraP2, band interpolation and Boltzmann transport, 4 runs (21 atoms, 19 bands): from 3 s (89 irreducible k-points) to 15 s (1,581 irreducible k-points) on 4 vCPUs (AMD EPYC), summing to 27 s.", "Together these used 18 vCPU-hours."]}}